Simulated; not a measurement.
{"formula": "CaTe3O8", "space_group": "C2/c", "property": "point defect", "of": {"defect": "Te vacancy", "site": ["Te", "8f", 0.2161, 0.0881, 0.858]}, "method": {"name": "HSE06 supercell at one k-point, with the atoms held where r²SCAN left them after a search in PBEsol, and corrected for its size", "program": "VASP 6.6.1, with our DFT code for the band gap and the permittivities, and pydefect 0.10.1 for the correction", "known_error": "Seven anion vacancies' levels were 0.5 eV from measured ones on average."}, "notes": ["Only the nearest neighbours are listed, so longer bonds may be left out.", "The remaining notes are on the crystal's structure and ground state.", "The gap in r²SCAN is typically 20 to 30% too narrow, by our tests."], "caution": "Some of these results are doubtful; see the notes after them.", "values": {"host_band_gap_eV": 3.7, "stable_charges": null, "transition_levels": [{"charges": "+4/+1", "above_valence_band_eV": null, "below_conduction_band_eV": null}, {"charges": "+1/0", "above_valence_band_eV": null, "below_conduction_band_eV": null}, {"charges": "0/-2", "above_valence_band_eV": null, "below_conduction_band_eV": null}, {"charges": "-2/-4", "above_valence_band_eV": 1.79, "below_conduction_band_eV": 1.91}]}, "structure": {"cell": {"a": 12.58, "b": 5.693, "c": 10.031, "beta": 115.74}, "sites": [["Ca", "4e", 0, 0.4382, 0.25], ["Te", "4a", 0, 0, 0], ["Te", "8f", 0.2161, 0.0881, 0.858], ["O", "8f", 0.0804, 0.2181, 0.6619], ["O", "8f", 0.0989, 0.2415, 0.118], ["O", "8f", 0.1047, 0.0917, 0.4078], ["O", "8f", 0.1842, 0.3954, 0.9104]], "relaxed_in": "r²SCAN", "starting_structure": "a measured one from the Crystallography Open Database"}, "ground_state": {"method": "r²SCAN", "program": "our DFT code", "energy_above_hull_meV_per_atom": 0, "magnetic_order": "none"}, "notes_on_the_results": {"notes": ["Charges from +4 to −4 were calculated, in a supercell of 72 atoms whose images lie 10.0 Å apart. There, at one mean-value k-point, away from Γ, VASP relaxed 28 defect structures with PBEsol, and then, with r²SCAN, the best at each charge that the defect held. A relaxation stops, often at its first step in the second functional, once it is predicted to gain under 4 meV more in the first or 8 meV in the second, and that gain is counted. One that runs out of steps may have up to 50 meV left. The size correction (after Kumagai and Oba) uses a static permittivity of 12 to 32 by axis. Of two sites it is on the one that is lowest at a charge of 0, by 0.29 eV in PBEsol. Its other charges were started only there, and on another site its levels may differ.", "VASP then ran HSE06 on eight of the defect's structures and on the perfect cell, with the atoms held. Those are the states that were stable in r²SCAN or might become so, and the hybrid hasn't tested any other charge. The valence-band top is the perfect cell's highest level, moved by r²SCAN's step from its k-point to the true top, and the gap of 3.7 eV is HSE06's by our DFT code. These values leave out spin–orbit coupling, which narrows the ground state's gap by 0.04 eV.", "As the Fermi level rises through the gap, the defect's charge seems to go from +4 to +1, then 0, then −2, then −4. (+4/+1) isn't settled, and came out 0.61 eV above the valence-band top and 3.08 eV below the conduction-band bottom. It takes more than one electron at once (negative U), and there the charge +3 lies 0.13 eV higher and +2 lies 0.18 eV higher. (+1/0) isn't settled, and came out 0.72 eV above the valence-band top and 2.97 eV below the conduction-band bottom. (0/−2) isn't settled: at a charge of −1, its hole might trap itself in so polar a crystal, and no distortion that would trap it was calculated. Whatever that state's energy, the charges 0 and −2 cross 1.65 eV above the valence-band top and 2.05 eV below the conduction-band bottom. The charge of 0 may not be stable at all, since the state at a charge of −1 may lie lower. (−2/−4) lies 1.79 eV above the valence-band top and 1.91 eV below the conduction-band bottom. It takes more than one electron at once, but there the charge −3 lies 0.09 eV higher, so near that a negative U isn't shown.", "Counting from the valence-band top, the study from r²SCAN's energies, in the same gap, has (+4/0) at 0.61 eV; (0/−2) unsettled at 1.45 eV; (−2/−3) at 1.81 eV; (−3/−4) at 1.82 eV.", "At a charge of 0, one O atom nearby moves 1.8 Å, into the empty site, and then has 2 O at 1.44 to 1.47 Å. At a charge of +1, with one unpaired electron and 92% of the atoms' spin on two O, one O atom nearby moves 1.6 Å, and then has 1 O at 1.34 Å, while one other O atom moves 0.9 Å, and 4 atoms have between them formed 2 O–O bonds of 1.34 to 1.45 Å. At a charge of −2, its 4 nearest O (at first 1.92 to 2.11 Å away) move by up to 0.4 Å outwards. At a charge of −4, its 4 nearest O (at first 1.92 to 2.11 Å away) move by up to 0.4 Å outwards. At a charge of +4, one O atom nearby moves 1.9 Å, and then has 1 O at 1.43 Å, while one other O atom moves 1.7 Å, and 6 atoms have between them formed 2 O–O bonds of 1.43 Å and 2 O–Te bonds of 2.00 to 2.21 Å.", "At a charge of +3, HSE06 leaves a force of 1.8 eV/Å, net of any in the perfect cell, on an atom of a localised state that misses being stable by 0.13 eV, so that state might gain up to some tenths of an eV by relaxing.", "At a charge of +4 at least one starting structure didn't settle, or rearranged the whole cell, and is left out.", "HSE06 often makes so wide a gap too narrow, by a few tenths of an eV or, in the widest, by over 2 eV, so levels may lie further from one edge or both than is given, and one just inside the true gap may be missed.", "The remaining notes are on the crystal's structure and ground state.", "An estimate puts this formula's other structure higher. It rests on a stored DFT result in our DFT code's r²SCAN+rVV10, shifted by a fit to the scale of our DFT code's r²SCAN. Only the shift depends on a structure that a learned potential relaxed."]}, "run_times": {"this_property": ["Our DFT code, r²SCAN single point (24 atoms, 30 k-points): 16 s on 4 vCPUs (Intel Xeon).", "Our DFT code, HSE06 single point with band energies (24 atoms, 30 k-points, bands at 7 k-points): 4.0 min on 16 vCPUs (AMD EPYC).", "Our DFT code, r²SCAN single point with band energies (24 atoms, 60 k-points, bands at 4 k-points): 22 s on 4 vCPUs (AMD EPYC).", "Our DFT code, r²SCAN DFPT Γ-point phonons, permittivity and Born charges with their ground state (24 atoms, 30 k-points, further k-points of its own for the field's response): 2.4 min on 4 vCPUs (Intel Xeon 6975P-C).", "pydefect, finite-size charge corrections, 39 runs: 2 to 3 s each on 4 vCPUs, summing to 89 s.", "Its runs, timed or not, include those on the perfect crystal, and the semilocal search for the defect's structures."]}}